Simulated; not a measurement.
{"formula": "C13H12Cl2FeN3O3", "space_group": "P-1", "property": "orbital make-up of the electronic states", "method": {"name": "r²SCAN+rVV10, with Löwdin's projections of the states", "program": "our DFT code", "known_error": "In our tests on 61 crystals, our DFT code and VASP agreed within 0.05 eV on a centre and 1 point on a share nine times in ten, but another choice of orbitals often changes a share by 10 to 60% of itself, and typically moves a centre by 0.1 eV, or by 0.3 for an early metal's d and 0.7 for a metal's p."}, "notes": ["Our DFT code projects the states on free atoms' orbitals, made orthogonal by Löwdin's method, and our own script averages over energy, so counts and shares are approximate.", "A shell's centre is the mean energy of the middle 80% of its filled states, over all its element's atoms, and its marks are the means around their 10% and 90% points. Its count includes its share of the bonds, so a formally empty shell has one too.", "Energies are from the valence-band top, and states are counted down to −12 eV. A shell may have gaps between its marks, so its centre is a mean and needn't be a level. Weight in a distant band can pull a mark far out, and the centre too.", "The shares of the highest filled and the lowest empty state are means over any states that are degenerate with them. Those within 0.3 eV can differ, since a flatter band nearby can outweigh that state.", "The rest of the states lies in shells that aren't named, such as most elements' outer s, or in no orbital, as between the atoms. Most metals' empty p shells aren't projected on, so their neighbours' counts and shares take in part of that weight.", "The remaining notes are on the crystal's structure and ground state.", "Without a U, the gap in r²SCAN+rVV10 of a compound with moments on an open d shell can be several times too narrow.", "r²SCAN+rVV10 can choose the wrong magnetic order, or give one to a crystal that really has none."], "caution": "Some of these results are doubtful; see the notes after them.", "structure": {"cell": {"a": 8.276, "b": 8.377, "c": 11.613, "alpha": 101.52, "beta": 96.61, "gamma": 111.78}, "sites": [["N", "2i", 0.1258, 0.027, 0.3088], ["N", "2i", 0.2702, 0.8347, 0.3967], ["N", "2i", 0.2825, 0.6155, 0.207], ["H", "2i", 0.0017, 0.069, 0.1604], ["H", "2i", 0.0494, 0.6775, 0.7204], ["H", "2i", 0.0592, 0.4161, 0.5048], ["H", "2i", 0.2058, 0.2489, 0.5977], ["H", "2i", 0.2173, 0.5216, 0.0221], ["H", "2i", 0.3554, 0.304, 0.0182], ["H", "2i", 0.3758, 0.1186, 0.8213], ["H", "2i", 0.3432, 0.912, 0.8553], ["H", "2i", 0.5218, 0.0254, 0.3128], ["H", "2i", 0.4705, 0.8916, 0.0615], ["H", "2i", 0.5021, 0.2849, 0.2145], ["H", "2i", 0.4977, 0.4804, 0.404], ["Fe", "2i", 0.1692, 0.805, 0.2167], ["C", "2i", 0.0163, 0.2546, 0.3246], ["C", "2i", 0.0439, 0.1136, 0.2574], ["C", "2i", 0.0766, 0.3065, 0.4484], ["C", "2i", 0.1604, 0.2157, 0.5015], ["C", "2i", 0.1819, 0.076, 0.4285], ["C", "2i", 0.2664, 0.9699, 0.4814], ["C", "2i", 0.2824, 0.5097, 0.1045], ["C", "2i", 0.3469, 0.7234, 0.4237], ["C", "2i", 0.358, 0.6046, 0.3125], ["C", "2i", 0.3608, 0.389, 0.1034], ["C", "2i", 0.4429, 0.0385, 0.8504], ["C", "2i", 0.4397, 0.4882, 0.3181], ["C", "2i", 0.4419, 0.3791, 0.2116], ["O", "2i", 0.3233, 0.0125, 0.5906], ["O", "2i", 0.4019, 0.7146, 0.5238], ["O", "2i", 0.4488, 0.9928, 0.2317], ["Cl", "2i", 0.1094, 0.3995, 0.7882], ["Cl", "2i", 0.1231, 0.8299, 0.0272]], "relaxed_in": "r²SCAN+rVV10", "starting_structure": "a measured one from the Crystallography Open Database"}, "values": {"filled_shells": {"N 2p": {"electrons_per_atom": 3.6, "centre_eV": -4.52, "lower_mark_eV": -9.3, "upper_mark_eV": -1.0}, "H 1s": {"electrons_per_atom": 0.7, "centre_eV": -5.84, "lower_mark_eV": -10.5, "upper_mark_eV": -2.8}, "Fe 3d": {"electrons_per_atom": 5.8, "centre_eV": -4.1, "lower_mark_eV": -5.8, "upper_mark_eV": -1.1}, "C 2p": {"electrons_per_atom": 2.6, "centre_eV": -5.15, "lower_mark_eV": -9.7, "upper_mark_eV": -1.6}, "O 2p": {"electrons_per_atom": 4.7, "centre_eV": -3.62, "lower_mark_eV": -7.3, "upper_mark_eV": -0.6}, "Cl 3p": {"electrons_per_atom": 5.6, "centre_eV": -1.7, "lower_mark_eV": -3.4, "upper_mark_eV": -0.8}}, "shares_within_0.3_eV_of_the_valence_band_top_percent": {"N 2p": 32, "Fe 3d": 22, "Cl 3p": 18, "O 2p": 15, "C 2p": 4, "H 1s": 1, "the rest": 8}, "shares_within_0.3_eV_of_the_conduction_band_bottom_percent": {"Fe 3d": 83, "Cl 3p": 8, "C 2p": 5, "O 2p": 2, "N 2p": 1, "the rest": 2}, "shares_of_the_highest_filled_state_percent": {"N 2p": 32, "Fe 3d": 22, "Cl 3p": 18, "O 2p": 15, "C 2p": 4, "H 1s": 1, "the rest": 8}, "shares_of_the_lowest_empty_state_percent": {"Fe 3d": 79, "C 2p": 10, "Cl 3p": 7, "O 2p": 2, "N 2p": 1, "the rest": 1}}, "ground_state": {"method": "r²SCAN+rVV10", "program": "our DFT code", "energy_above_hull_meV_per_atom": 240, "magnetic_order": "antiferromagnetic"}, "notes_on_the_results": {"notes": ["What a shell has below the lowest energy that is counted, as in the 2s bands of N, O and F, is left out, so its count can be short. That limit may run through a band here, so the marks and centres of H 1s may depend on it."]}, "run_times": {"this_property": ["Our DFT code, r²SCAN+rVV10 single point with density of states (68 atoms, 48 k-points, 320-point k-mesh for the density of states, spin-polarised): 20 min on 16 vCPUs (Intel Xeon)."]}}